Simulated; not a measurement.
{"property": "core-level binding energies and their shifts (XPS)", "surface": "bare Cu(111)", "species": "COS (carbonyl sulfide), after a reaction on the surface. It is split into CO (bonded to the surface's Cu) and S (bonded to the surface's Cu). Within the adsorbate 1 S–C bond opened.", "structure_from": "r²SCAN+rVV10 in our DFT code relaxed it, after a search with a learned potential. That search was for the whole adsorbate and met this product on the way, so other products may lie lower, and the barrier to it wasn't calculated. In that functional it lies at -2.03 eV from the clean slab and the free adsorbate.", "series": ["Core levels of the products of the adsorption of COS on the close-packed faces of bare metals, changing the metal", "Core levels of the products of the adsorption of COS on the metals, nitrides and oxides that meet in selective deposition, changing the surface"], "slab": "The slab was cut from the bulk crystal, with 4 atomic layers. The lowest 2 are held at the bulk's places. Here its cell has 64 Cu, O, C and S in all, on 0.88 nm², which makes 1.14 of the added species per nm².", "definition": "A binding energy is the energy that takes one electron out of that atom's core shell, with the other electrons relaxed and the nuclei held, as in the main line of an X-ray photoelectron spectrum (XPS). It counts from the Fermi level. For a shift from a gas, the clean face's work function is added. A shift is this line less the other, so that a positive one is a higher binding energy. Its initial-state part is the change in the depth of the shell's Kohn–Sham level without a hole, and its final-state part is the rest, which is negative where the hole is better screened. Satellites, multiplets and vibrations are left out.", "method": "Plane-wave PAW DFT in VASP 6.6.1, in r²SCAN, RPBE and PBEsol, all on that one structure, with a cutoff of 450 eV, real-space projectors, Gaussian smearing of 0.15 eV, a shifted 4×4 mesh, and the Coulomb kernel cut off across the vacuum. The PAW files are Cu, O, C and S_GW. Each energy is the difference of two self-consistent total energies, with and without the hole (ΔSCF). The hole is spherical and has no spin, and the rest of the core is frozen. The runs have no spin. The electron goes to the Fermi level. Our own classical correction, for a charge and its mirror image with the calculated dipole, takes out the repulsion of the hole's periodic images. Charges are Bader's, from critic2, and count the hole's own. They're only a rough guide to a shift, since a hole makes its atom's basin swell, and the border between two atoms of one element moves easily. So a species' gain of Bader electrons overstates what the hole draws from the slab, most of all where its atom is bonded to the surface. A bond here is a distance within about 0.4 Å of the sum of two covalent radii.", "scale": "The calculation gives only differences, so each functional is made to match one measured line of each element, which no shift depends on: S 2p3/2 at 170.2 eV in H2S gas (as given by Jolly, 1980); C 1s at 290.84 eV in CH4 gas (as given by Wang and Chong, 2025); O 1s at 539.9 eV in H2O gas (as given by Ozaki et al., 2016); Cu 2p3/2 at 932.7 eV from the Fermi level in copper (as given by the X-Ray Data Booklet).", "known_errors": "Our lab check was on faces of metals, clean and with atoms or small molecules. r²SCAN missed 19 measured shifts of the substrate's own top atoms by 0.07 eV on average, or 20% of their mean size (RPBE by 0.06 eV and PBEsol by 0.06 eV), and by 0.1 at most, and had the right sign in 15 of the 15 of 0.2 eV or more. It missed 34 binding energies by 0.20 eV on average, or 0.05% (RPBE by 0.26 eV and PBEsol by 0.27 eV), and by 0.7 at most. In a change of those from one species or surface to another it missed by 0.29 eV, or 23% of the changes' mean size. That met our own marks. It had no case like this one, with such a species on this sort of substrate, so these values' errors may be larger. On the molecules by which we chose the PAW files, r²SCAN's shifts differed on average from those of all-electron PySCF, whose whole core relaxes, by 0.29 eV for S (6%; 6 molecules; 0.05 eV in the final-state part alone), 0.05 eV for C (1%; 10 molecules; 0.03 eV in the final-state part alone), 0.03 eV for O (2%; 8 molecules; 0.05 eV in the final-state part alone) and 0.09 eV for Cu (16%; 3 molecules; 0.10 eV in the final-state part alone). In tests on Al, Cu or Ru, a line moved by 0.02 eV on average and 0.07 at most with the holes twice as far apart, at the same coverage (6 holes, in PBEsol); by 0.01 eV on average and 0.02 at most with a finer k-mesh (6 holes, in PBEsol); by 0.04 eV on average and 0.14 at most with a cutoff of 600 eV and exact projectors (6 holes, in r²SCAN). At the top of a tall species the holes' distance moved one by 0.11 eV. No thicker slab of a metal was tested. No shift of a surface species from a free molecule was checked against measurements, and such a one also has the error of the face's vacuum level. The lines are for this coverage, and include the field of the species in the other cells. In three PBEsol tests outside metals, a quarter of the coverage moved a line by 0.14 to 0.37 eV, or 14 to 27% of the species' change to the vacuum level. A line also depends on its structure: bonds 0.02 Å shorter moved one molecule's Hf 4f by 0.22 eV.", "substrate": {"about": "Its own lines are of a hole in a supercell of 64 atoms of the bulk crystal, at the slab's calculated lattice. The scales' crystals have lattices of their own, so even a pure metal's line can differ a little from the one that sets its scale.", "binding_energy_eV": {"Cu 2p3/2": {"r²SCAN": 932.8, "RPBE": 932.81, "PBEsol": 932.81}}, "clean_face's_work_function_eV": {"r²SCAN": 4.85, "RPBE": 4.61, "PBEsol": 4.92}, "work_function_with_the_species_in_r²SCAN_eV": 5.26}, "lines": [{"line": "S 2p3/2", "atom": "S1", "which_is": "S, bonded to 3 Cu of the surface", "atoms_like_it_with_itself": 1, "bond_lengths_ang": {"surface Cu": [2.2, 2.21, 2.22]}, "height_over_the_clean_face's_outermost_heavy_atom_ang": 1.7, "binding_energy_eV": {"r²SCAN": 160.59, "RPBE": 160.73, "PBEsol": 160.84}, "shifts": [{"from": "free COS's S bonded to C", "eV": {"r²SCAN": -5.25, "RPBE": -5.24, "PBEsol": -4.94}, "initial-state_part_in_r²SCAN_eV": -0.8, "final-state_part_in_r²SCAN_eV": -4.45}], "in_r²SCAN": {"bader_charge_without_and_with_the_hole_e": [-0.59, -0.52], "species'_gain_of_bader_electrons_with_the_hole": 0.94, "correction_for_the_hole's_images_already_included_eV": 0.0}}, {"line": "C 1s", "atom": "C2", "which_is": "C in CO, bonded to O, and to 3 Cu of the surface", "atoms_like_it_with_itself": 1, "bond_lengths_ang": {"O": [1.16], "surface Cu": [1.99, 2.02, 2.11]}, "height_over_the_clean_face's_outermost_heavy_atom_ang": 1.5, "binding_energy_eV": {"r²SCAN": 285.67, "RPBE": 285.57, "PBEsol": 285.8}, "shifts": [{"from": "free COS's C bonded to O and S", "eV": {"r²SCAN": -4.88, "RPBE": -4.85, "PBEsol": -4.51}, "initial-state_part_in_r²SCAN_eV": -0.49, "final-state_part_in_r²SCAN_eV": -4.39}], "in_r²SCAN": {"bader_charge_without_and_with_the_hole_e": [0.74, 0.05], "species'_gain_of_bader_electrons_with_the_hole": 1.17, "correction_for_the_hole's_images_already_included_eV": 0.0}}, {"line": "O 1s", "atom": "O3", "which_is": "O in CO, bonded to C", "atoms_like_it_with_itself": 1, "bond_lengths_ang": {"C": [1.16]}, "height_over_the_clean_face's_outermost_heavy_atom_ang": 2.6, "binding_energy_eV": {"r²SCAN": 531.41, "RPBE": 531.4, "PBEsol": 531.49}, "shifts": [{"from": "free COS's O bonded to C", "eV": {"r²SCAN": -4.17, "RPBE": -4.27, "PBEsol": -4.01}, "initial-state_part_in_r²SCAN_eV": 0.02, "final-state_part_in_r²SCAN_eV": -4.19}], "in_r²SCAN": {"bader_charge_without_and_with_the_hole_e": [-1.06, -0.72], "species'_gain_of_bader_electrons_with_the_hole": 1.0, "correction_for_the_hole's_images_already_included_eV": -0.01}}, {"line": "Cu 2p3/2", "atom": "Cu4", "which_is": "surface Cu bonded to 9 Cu, and to C of the species", "atoms_like_it_with_itself": 3, "bond_lengths_ang": {"Cu": "2.50 to 2.55", "species C": [2.02]}, "height_over_the_clean_face's_outermost_heavy_atom_ang": 0.0, "binding_energy_eV": {"r²SCAN": 933.04, "RPBE": 933.04, "PBEsol": 933.04}, "shifts": [{"from": "the substrate's own line", "eV": {"r²SCAN": 0.24, "RPBE": 0.23, "PBEsol": 0.23}, "initial-state_part_in_r²SCAN_eV": 0.29, "final-state_part_in_r²SCAN_eV": -0.05}], "in_r²SCAN": {"bader_charge_without_and_with_the_hole_e": [0.1, 0.56], "range_of_the_like_atoms'_initial-state_shifts_from_this_one_eV": [-0.28, 0.06], "correction_for_the_hole's_images_already_included_eV": 0.0}}, {"line": "Cu 2p3/2", "atom": "Cu5", "which_is": "surface Cu bonded to 9 Cu, and to S of the species", "atoms_like_it_with_itself": 3, "bond_lengths_ang": {"Cu": "2.48 to 2.64", "species S": [2.21]}, "height_over_the_clean_face's_outermost_heavy_atom_ang": 0.1, "binding_energy_eV": {"r²SCAN": 932.72, "RPBE": 932.74, "PBEsol": 932.75}, "shifts": [{"from": "the substrate's own line", "eV": {"r²SCAN": -0.09, "RPBE": -0.07, "PBEsol": -0.06}, "initial-state_part_in_r²SCAN_eV": 0.01, "final-state_part_in_r²SCAN_eV": -0.1}], "in_r²SCAN": {"bader_charge_without_and_with_the_hole_e": [0.12, 0.62], "range_of_the_like_atoms'_initial-state_shifts_from_this_one_eV": [-0.07, 0.01], "correction_for_the_hole's_images_already_included_eV": 0.0}}], "agreement_of_the_functionals": {"shifts_whose_sign_they_agree_on": 4, "shifts_whose_sign_they_disagree_on": 0, "other_shifts_within_0.1_eV_of_zero_in_one_or_more": 1, "their_mean_span": "0.20 eV, or 7% of the shifts' mean size"}, "clean_face's_top_atoms'_binding_energies_in_r²SCAN_eV": ["Cu bonded to 9 Cu, 0.0 Å deep: 932.48", "Cu bonded to 12 Cu, 2.0 Å deep: 932.77"], "structure": {"about": "In Å, with z along the outward normal. The atoms with lines are numbered, and the rest of the species and the slab's nearest atoms follow.", "cell_ang": [[10.07, 0.0, 0.0], [-5.035, 8.721, 0.0], [0.0, 0.0, 19.0]], "atoms": ["S1 0.00 0.00 0.00", "C2 3.92 0.68 -0.20", "O3 3.82 0.68 0.95", "Cu4 3.84 -0.75 -1.63", "Cu5 0.05 1.51 -1.61", "Cu 5.08 1.46 -1.62", "Cu 2.58 1.47 -1.62", "Cu -1.27 -0.78 -1.62", "Cu 1.32 -0.77 -1.61", "Cu 1.31 3.65 -1.69", "Cu -1.22 3.65 -1.69", "Cu 5.08 -2.92 -1.67", "Cu 6.34 -0.75 -1.70", "Cu 1.31 2.16 -3.68", "Cu 3.83 -2.18 -3.69", "Cu -1.19 2.16 -3.70", "Cu 2.56 -0.02 -3.69", "Cu 2.57 -2.93 -1.68", "Cu -2.49 1.46 -1.67", "Cu 5.09 -0.01 -3.73", "Cu 0.05 -0.01 -3.69", "Cu -1.22 -5.07 -1.69", "Cu 0.04 -2.94 -1.67", "Cu 0.05 4.34 -3.71", "Cu 6.34 -2.20 -3.71", "Cu 1.31 -2.18 -3.70", "Cu -1.21 -6.56 -3.71"]}, "run_times": ["the ground state of a slab in VASP, in PBEsol and then RPBE and then r²SCAN (67 atoms): 1,465 s on 16 vCPUs (AMD EPYC).", "a core hole of a slab in VASP, in PBEsol and then RPBE and then r²SCAN, 5 runs (67 atoms): 988 to 2,283 s each on 16 vCPUs (AMD EPYC)."]}